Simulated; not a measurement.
{"formula": "C9H20Br5N", "space_group": "I-4", "property": "relaxed structure and formation energy", "method": {"name": "r²SCAN+rVV10", "program": "dft", "known_error": "On molecular and organic crystals with hydrogen in our tests, none with a Hubbard U, it put 14 formation energies 0.1 eV per atom below their measured enthalpies, and made volumes 5% too small, on average. Its competing phases and elements may have used any of our builds. Put on one zero, their energies agreed within 0.13 meV per atom in nine of ten, but about one magnetic run in fifty ended in another state."}, "notes": ["A learned potential took the relaxation's first steps, and DFT finished it. No distortion of lower symmetry was looked for, except any that an order of spins or orbitals brings, so the crystal may be unstable against one.", "The hull is built from a list of measured and predicted phases of these elements, in the same method. Most of those were relaxed by a learned potential and then loosely by DFT, which in a few left the potential's cell as it was.", "The formation energy leaves out zero-point energy, which matters with so much hydrogen.", "The cohesive energy is relative to free atoms, and not to free molecules.", "An organic compound can lie far above the hull and still keep, since its bonds change only over high barriers.", "The groups are judged by their atoms' distances, and leave out bonds to metals.", "A label such as C1 counts that element's sites, in the structure's order.", "The formation energy is relative to graphite, H₂ molecules, N₂ molecules and solid Br₂.", "Our list of phases has no other structure of this formula, so none was compared.", "In a crystal of molecules, the gap in r²SCAN+rVV10 was typically 35 to 45% narrower than by G₀W₀ in our tests."], "values": {"formation_energy_eV_per_atom": -0.159, "energy_above_hull_meV_per_atom": 114, "cohesive_energy_eV_per_atom": 3.83, "band_gap_eV": 2.83, "gap_is_direct": false, "least_direct_gap_eV": 3.21, "density_g_per_cm3": 2.26, "volume_Å3_per_atom": 11.39, "magnetic_order": "none", "covalent_groups_of_non_metals_per_formula_unit": {"CBr4": 1, "C8H20N": 1}, "dimensions_of_bonding": 0, "is_polar": false, "nearest_neighbours_Å": {"C–H": 1.09, "C–N": 1.52, "C–Br": 1.97, "H–Br": 2.99}, "neighbours": {"C1": "4 Br at 1.97 Å", "C2": "3 H at 1.09 Å and 1 C at 1.51 Å", "C3": "2 H at 1.09 Å (108° apart), 1 C at 1.51 Å and 1 N at 1.52 Å (C–C–N 115°)", "H1, H2, H3, H4 and H5": "1 C at 1.09 Å", "N": "4 C at 1.52 Å", "Br1": "4 H at 2.99 Å", "Br2": "1 C at 1.97 Å"}, "lowest_mixture_of_other_formulas": [{"formula": "CH4", "space_group": "I-43m", "share_of_atoms": 0.429, "formation_energy_eV_per_atom": -0.258, "structure_is_from": "the Materials Project"}, {"formula": "HBr", "space_group": "Cmc2_1", "share_of_atoms": 0.229, "formation_energy_eV_per_atom": -0.264, "structure_is_from": "the Materials Project"}, {"formula": "NH4Br", "space_group": "P-43m", "share_of_atoms": 0.171, "formation_energy_eV_per_atom": -0.6, "structure_is_from": "the Materials Project"}, {"formula": "C", "share_of_atoms": 0.171}], "energy_above_that_mixture_meV_per_atom": 114}, "measured": ["Measured at 123 K: a = 8.099 Å and c = 12.417 Å (Journal of the American Chemical Society, 2003; COD 4114166). The relaxed volume is 2.1% smaller. In the measured cell, the relaxed fractional coordinates put every atom but H within 0.04 Å of its measured place, and every H within 0.17 Å. A measured place of H is often rough, above all where it was found with X-rays, which hardly see H and put it too near the atom that it is bonded to.", "Measured: volume 11.64 Å³/atom (123 K, diffraction)."], "structure": {"cell": {"a": 8.029, "c": 12.366}, "sites": [["C", "2a", 0, 0, 0], ["C", "8g", 0.0174, 0.2208, 0.649], ["C", "8g", 0.109, 0.1116, 0.5689], ["H", "8g", 0.0306, 0.8021, 0.39], ["H", "8g", 0.0566, 0.8503, 0.7068], ["H", "8g", 0.0619, 0.6868, 0.6097], ["H", "8g", 0.1124, 0.2878, 0.6949], ["H", "8g", 0.1782, 0.1886, 0.5122], ["N", "2b", 0, 0, 0.5], ["Br", "2c", 0, 0.5, 0.25], ["Br", "8g", 0.0116, 0.8015, 0.0928]], "relaxed_in": "r²SCAN+rVV10", "before_relaxation": {"source": "a measured one from the Crystallography Open Database", "space_group": "I-4", "cell": {"a": 8.099, "c": 12.417}, "sites": [["C", "2a", 0, 0, 0], ["C", "8g", 0.0142, 0.2201, 0.6482], ["C", "8g", 0.1067, 0.111, 0.569], ["H", "8g", 0.0411, 0.8152, 0.3901], ["H", "8g", 0.0502, 0.8492, 0.6974], ["H", "8g", 0.0602, 0.7062, 0.6087], ["H", "8g", 0.0934, 0.286, 0.6896], ["H", "8g", 0.1727, 0.1827, 0.5209], ["N", "2b", 0, 0, 0.5], ["Br", "2c", 0, 0.5, 0.25], ["Br", "8g", 0.0097, 0.8042, 0.0916]]}}, "notes_on_the_results": {"notes": ["The strongest bonds, judged by their lengths, form separate C₈H₂₀N and CBr₄ groups and single Br atoms, and the shortest contact between those is H–H at 2.59 Å. That joins two of one kind of part, and not parts of different kinds. Between atoms other than H it is Br–Br at 3.11 Å.", "No moments survive from a start with parallel spins.", "The band gap is indirect, from the zone-boundary point k = (0.5, 0.5, 0) to Γ. The least direct gap lies at a point near k = (0.17, 0.17, 0). Here k is in the reciprocal axes of the conventional cell."]}, "run_times": {"relaxation_and_ground_state": ["The learned potential PET-MAD, first guess at the structure, which DFT may not use (35 atoms): 27 s on 4 vCPUs (AMD EPYC).", "r²SCAN+rVV10 single point (35 atoms, 3×3×3 k-mesh, spin-polarised): 8 s on 16 vCPUs (AMD EPYC).", "r²SCAN+rVV10 relaxation, 2 runs (35 atoms): 12 s (5×5×5 k-mesh, 2 steps) and 14 s (3×3×3 k-mesh, 10 steps) on 16 vCPUs (AMD EPYC).", "r²SCAN+rVV10 single point with band energies, 3 runs (35 atoms, 3×3×3 k-mesh): from 10 s (bands at 44 k-points) to 10 s (bands at 15 k-points) on 16 vCPUs (AMD EPYC), summing to 30 s.", "Together these used 19 vCPU-minutes."]}}